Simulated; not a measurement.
{"formula": "Li3P", "space_group": "P6_3/mmc", "property": "lattice thermal conductivity", "of": {"temperature_K": 600}, "method": {"name": "the phonons' Boltzmann equation with three-phonon, four-phonon and isotope scattering, and wave-like tunnelling between branches, on forces from r²SCAN", "program": "The DFT code, phono3py 4.13 and FourPhonon 1.3, with our own scripts for the force constants", "known_error": "In our tests near 300 K, some in PBEsol, crystals that were too anharmonic for this method or had imaginary modes came out at 0.3 to 4 times the measured value."}, "notes": ["An element's sites are numbered in the order in which the structure lists them.", "Wavevectors q are in the reciprocal axes of the conventional cell."], "caution": "Some of these results are doubtful; see the notes after them.", "values": {"conductivity_W_per_m_K": null}, "structure": {"cell": {"a": 4.229, "c": 7.557}, "sites": [["Li", "2b", 0, 0, 0.25], ["Li", "4f", "1/3", "2/3", 0.5843], ["P", "2c", "1/3", "2/3", 0.25]], "relaxed_in": "r²SCAN", "starting_structure": "a measured one from the Crystallography Open Database"}, "ground_state": {"method": "r²SCAN", "program": "dft", "energy_above_hull_meV_per_atom": 0, "magnetic_order": "none"}, "notes_on_the_results": {"notes": ["The conductivity isn't settled, since at 600 K the calculated widths of its phonons are on average 12.6% of their frequencies, and we trust this perturbation theory only up to 8%. The fitted force constants give no imaginary phonon.", "The solution itself came to 1.98 W/(m K), as a mean over directions. That and the figures below may be far off, and count as no values. In our tests, crystals that were too anharmonic mostly came out at 0.4 to 0.9 times their measured conductivities, but CuI at 4 times. The force constants were fitted to the forces in 78 randomly displaced supercells, with Born charges found by perturbation theory with r²SCAN.", "By direction, the solution came to 2.06 W/(m K) in the plane of a and b, and 1.82 along c.", "The heat capacity is 2.69 MJ/(m³ K). In displacements as large as classical thermal motion's, the cubic forces are 28% of the harmonic ones. The strongest bonds set that figure, which says little of a loosely held atom. Over all the modes, most of which carry little heat, the phonons' widths are on average 12.6% of their frequencies. Four-phonon collisions make 18% of the scattering of those that carry the heat.", "Half of the heat is carried by phonons below 108 cm⁻¹, and nine tenths below 255, in a spectrum that reaches 527. Half is carried by free paths of over 3.4 nm, in modes that hold 1.3% of the heat capacity. Half is carried by phonons that are faster than 4.2 km/s, and half by those that live longer than 0.74 ps. These medians follow whichever modes still carry the heat, so more scattering can raise them.", "By frequency, in steps of 50 cm⁻¹ from zero, the shares of the heat are 13, 32, 22, 16, 7, 3 and 3%, with 5% above 350. By branch, counted from the lowest at each wavevector, the first 6 carry 21, 21, 23, 5, 8 and 4%, and the other 18 together 17%.", "These are the 8 modes with the largest shares of the heat on this mesh of 1,183 wavevectors, each with its number of equivalent wavevectors, its frequency, speed and lifetime, and their joint share: branch 3 at q = (1/13, 0, 1/7), ×12, 69 cm⁻¹, 7.1 km/s, 2.3 ps, 4.7%; branch 3 at q = (1/13, 0, 0), ×6, 58 cm⁻¹, 8.2 km/s, 2.5 ps, 4.1%; branch 1 at q = (1/13, 0, 0), ×6, 29 cm⁻¹, 4.1 km/s, 9.1 ps, 3.7%; branch 2 at q = (1/13, 0, 1/7), ×12, 54 cm⁻¹, 5.7 km/s, 2.4 ps, 3.2%; branch 2 at q = (1/13, 0, 0), ×6, 37 cm⁻¹, 5.1 km/s, 4.3 ps, 2.8%; branch 1 at q = (1/13, 0, 1/7), ×12, 45 cm⁻¹, 4.7 km/s, 2.9 ps, 2.6%; branch 2 at q = (1/13, 1/13, 1/7), ×12, 69 cm⁻¹, 5.7 km/s, 1.7 ps, 1.9%; branch 3 at q = (1/13, 0, 2/7), ×12, 108 cm⁻¹, 7.0 km/s, 1.2 ps, 1.9%. The modes nearest Γ also stand for the longer waves that the mesh misses, so their shares, and those of the lowest frequencies, depend on the mesh. The four-phonon rates are sampled at random, so the lifetime and share of a mode that is scattered mostly that way can be far off.", "It would be 16% higher without four-phonon scattering, the same with one isotope of each element, and the same by relaxation times. Tunnelling between modes gives 32% of it, or 0.63 W/(m K), which is left out of the shares of the heat above. Our own correction for the longest sound waves, which phono3py's mesh samples poorly, gives 8% of the conductivity. In grains of 100 nm, whose walls scatter every phonon, it is 1.86 W/(m K), or 94% as much. That includes 0.63 W/(m K) of tunnelling, which was calculated again with the walls' scattering added to the modes' widths. Of the heat in those grains, tunnelling aside, half is carried below 114 cm⁻¹ and nine tenths below 272, and the lowest three branches carry 63%. With tunnelling, the conductivity within such a grain is 1.95 W/(m K) along a, 1.95 along b and 1.68 along c. Tunnelling isn't calculated again for the mean values without four-phonon scattering and with one isotope of each element, but is held at 0.63 W/(m K).", "By the fitted force constants, the lowest optical mode at Γ is 132 cm⁻¹, moving the atoms mostly perpendicular to c, with 81% of its kinetic energy on P and 19% on Li (14% on Li1); and the lowest mode of the waves that double the cell, at A, is 87 cm⁻¹, moving the atoms mostly perpendicular to c, with 65% of its kinetic energy on P and 35% on Li (21% on Li2 and 13% on Li1). A mode can be low because its atoms are heavy, so these shares needn't show which atom is held most loosely.", "At 600 K its phonons are strongly damped. Heat then also shifts their frequencies, which is left out, and can change the value by a third or more.", "A separate calculation of its harmonic spectrum, by frozen waves, found no imaginary mode at its own wavevectors.", "The remaining notes are on the crystal's structure and ground state.", "Learned potentials relaxed some other structures of this formula and put them higher, and DFT didn't calculate them, so one may still be lower.", "At its size, the gap in r²SCAN is typically 20 to 40% too narrow, by our tests, and can be under half the real one."]}, "run_times": {"this_property": ["Drawing of randomly displaced supercells: 1 s on 4 vCPUs (Intel Xeon).", "r²SCAN single point, 40 runs: from 5 s (40 atoms, 12 k-points) to 10 s (40 atoms, 36 k-points) on 16 vCPUs (AMD EPYC), summing to 4.3 min.", "r²SCAN single point, 42 runs: from 7 s (24 atoms, 18 k-points) to 13 s (32 atoms, 12 k-points) on 4 vCPUs (AMD EPYC), summing to 6.7 min.", "r²SCAN DFPT permittivity and Born charges with their ground state (8 atoms, 196 k-points, further k-points of its own for the field's response): 16 s on 4 vCPUs (AMD EPYC).", "phono3py and FourPhonon, phonon Boltzmann transport with three-phonon scattering and randomly sampled four-phonon processes, after a fit of force constants to given forces (8 atoms, 1,183 three-phonon q-points): 2.0 min on 16 vCPUs (AMD EPYC).", "Together these used 2.2 vCPU-hours."]}}